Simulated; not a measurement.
{"formula": "La8S", "space_group": "P-62m", "property": "relaxed structure and formation energy", "method": {"name": "r²SCAN", "program": "dft", "known_error": "On alloys and other crystals with few anions or none in our tests, it missed measured formation enthalpies by 0.05 eV per atom and volumes by 1.5% on average. Its competing phases and elements may have used any of our builds. Put on one zero, their energies agreed within 0.13 meV per atom in nine of ten, but about one magnetic run in fifty ended in another state."}, "notes": ["The hull is built from a list of measured and predicted phases of these elements, in the same method. Most of those were relaxed by a learned potential and then loosely by DFT, which in a few left the potential's cell as it was.", "The states at the Fermi level are averaged over about 0.1 eV.", "A label such as La1 counts that element's sites, in the structure's order.", "The formation energy is relative to double hcp La and orthorhombic S₈.", "Our list of phases has no other structure of this formula, so none was compared."], "caution": "Some of these results are doubtful; see the notes after them.", "values": {"formation_energy_eV_per_atom": -0.46, "energy_above_hull_meV_per_atom": 81, "cohesive_energy_eV_per_atom": 4.28, "band_gap_eV": 0.0, "states_at_fermi_level_per_eV_per_atom": 1.06, "unenhanced_sommerfeld_coefficient_mJ_per_K2_per_mol_of_atoms": 2.49, "density_g_per_cm3": 6.03, "volume_Å3_per_atom": 34.98, "magnetic_order": "antiferromagnetic", "kind_of_order_is_decided_in_this_method": true, "net_moment_μB_per_formula_unit": 0.0, "dimensions_of_bonding": 3, "is_polar": false, "nearest_neighbours_Å": {"La–S": 3.02, "La–La": 3.57}, "neighbours": {"La1": "11 La (6 at 3.57, 3 at 3.76 and 2 at 3.90 Å)", "La2": "2 S at 3.02 Å (80° apart) and 12 La at 3.76 to 4.09 Å", "La3": "12 La at 3.57 to 4.09 Å and 1 S at 3.76 Å", "S": "9 La (6 at 3.02 and 3 at 3.76 Å)"}, "lowest_mixture_of_other_formulas": [{"formula": "La", "share_of_atoms": 0.778}, {"formula": "LaS", "space_group": "Fm-3m", "share_of_atoms": 0.222, "formation_energy_eV_per_atom": -2.435, "structure_is_from": "the Materials Project"}], "energy_above_that_mixture_meV_per_atom": 81}, "structure": {"cell": {"a": 9.658, "c": 3.897}, "sites": [["La", "2c", "1/3", "2/3", 0], ["La", "3f", 0.2389, 0, 0], ["La", "3g", 0.611, 0, 0.5], ["S", "1b", 0, 0, 0.5]], "relaxed_in": "r²SCAN", "before_relaxation": {"source": "a guess, made by putting other elements into a known structure and scaling its cell", "space_group": "P-62m", "cell": {"a": 9.403, "c": 3.852}, "sites": [["La", "2c", "1/3", "2/3", 0], ["La", "3f", 0.277, 0, 0], ["La", "3g", 0.6135, 0, 0.5], ["S", "1b", 0, 0, 0.5]]}}, "notes_on_the_results": {"notes": ["DFT reaches this structure both by itself and after a learned potential has taken the relaxation's first steps. No distortion of lower symmetry was looked for, except any that an order of spins or orbitals brings, so the crystal may be unstable against one.", "Only some starts reach its moments, and DFT often gives such a metal moments that the real one lacks, so this one's may not be real."]}, "run_times": {"relaxation_and_ground_state": ["The learned potential PET-MAD, first guess at the structure, which DFT may not use (9 atoms): 9 s on 4 vCPUs (AMD EPYC).", "r²SCAN single point, 23 runs (9 atoms): from 12 s (144 k-points, light settings) to 2.7 min (350 k-points, spin-polarised) on 4 vCPUs (AMD EPYC), summing to 23 min.", "r²SCAN single point, 10 runs (18 atoms, spin-polarised): from 25 s to 96 s (both of those: 80 k-points, light settings) on 16 vCPUs (AMD EPYC), summing to 8.1 min.", "r²SCAN relaxation, 2 runs (9 atoms): 41 s (160 k-points, 5 steps) and 66 s (63 k-points, spin-polarised, 6 steps) on 4 vCPUs (AMD EPYC).", "r²SCAN relaxation, 6 runs (4 steps): from 15 s (9 atoms, 325 k-points) to 89 s (18 atoms, 175 k-points, spin-polarised) on 16 vCPUs (AMD EPYC), summing to 3.2 min.", "r²SCAN single point with band energies (18 atoms, 175 k-points, bands at 64 k-points, spin-polarised): 2.2 min on 16 vCPUs (AMD EPYC).", "Together these used 5.2 vCPU-hours."]}}